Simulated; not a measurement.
{"formula": "CuFeO", "space_group": "P4/nmm", "property": "relaxed structure and formation energy", "method": {"name": "r²SCAN", "program": "dft", "known_error": "On oxides and halides in our tests, it missed measured formation enthalpies by 0.07 eV per atom and volumes by 1% on average. Its competing phases and elements may have used any of our builds. Put on one zero, their energies agreed within 0.13 meV per atom in nine of ten, but about one magnetic run in fifty ended in another state."}, "notes": ["A learned potential took the relaxation's first steps, and DFT finished it. No distortion of lower symmetry was looked for, except any that an order of spins or orbitals brings, so the crystal may be unstable against one.", "The hull is built from a list of measured and predicted phases of these elements, in the same method. Most of those were relaxed by a learned potential and then loosely by DFT, which in a few left the potential's cell as it was.", "In our tests the cohesive energies of 22 transition metals missed by 0.4 eV per atom on average, and a compound carries its elements' errors in proportion.", "The formation energy is relative to fcc Cu, ferromagnetic bcc Fe and O₂ molecules.", "Our list of phases has no other structure of this formula, so none was compared.", "r²SCAN binds monovalent Cu in oxides too weakly against divalent Cu and the metal, by about 0.1 eV for each Cu atom in our test against measurement. So it makes Cu₂O unstable against CuO and Cu, though the real one is stable.", "Without a U, r²SCAN can turn an insulating oxide or halide with moments into a metal.", "r²SCAN can give a metal moments that are too large, or that the real one lacks, and can choose the wrong order.", "r²SCAN puts the magnetic metals Cr, Fe and Co too low in energy beside many of their compounds, so this crystal's energy above the hull may be too high."], "caution": "Some of these results are doubtful; see the notes after them.", "values": {"formation_energy_eV_per_atom": -0.67, "energy_above_hull_meV_per_atom": 286, "cohesive_energy_eV_per_atom": 4.47, "band_gap_eV": 0.0, "states_at_fermi_level_per_eV_per_atom": 0.1, "unenhanced_sommerfeld_coefficient_mJ_per_K2_per_mol_of_atoms": 0.23, "density_g_per_cm3": 7.28, "volume_Å3_per_atom": 10.29, "magnetic_order": "antiferromagnetic", "kind_of_order_is_decided_in_this_method": true, "net_moment_μB_per_formula_unit": 0.0, "dimensions_of_bonding": 3, "is_polar": false, "nearest_neighbours_Å": {"Cu–O": 2.07, "Fe–O": 2.12}, "neighbours": {"Cu": "1 O at 2.07 Å, 4 Cu at 2.40 Å and 5 Fe (4 at 2.67 and 1 at 2.86 Å)", "Fe": "5 O (4 at 2.12 and 1 at 2.19 Å) and 5 Cu (4 at 2.67 and 1 at 2.86 Å)", "O": "1 Cu at 2.07 Å and 5 Fe (4 at 2.12 and 1 at 2.19 Å) [OCuFe₅ octahedron, angles 79 to 101°]"}, "shortest_distances_of_other_pairs_Å": {"Fe–Fe": 2.94}, "lowest_mixture_of_other_formulas": [{"formula": "Fe3O4", "space_group": "Fd-3m", "share_of_atoms": 0.583, "formation_energy_eV_per_atom": -1.639, "structure_is_from": "the Materials Project"}, {"formula": "Cu", "share_of_atoms": 0.333}, {"formula": "Fe", "share_of_atoms": 0.083}], "energy_above_that_mixture_meV_per_atom": 286}, "structure": {"origin_choice": 2, "cell": {"a": 2.945, "c": 7.123}, "sites": [["Cu", "2c", 0.25, 0.25, 0.0833], ["Fe", "2c", 0.25, 0.25, 0.6811], ["O", "2c", 0.25, 0.25, 0.3734]], "relaxed_in": "r²SCAN", "before_relaxation": {"source": "a calculated one from the Alexandria database", "space_group": "Pmmn", "origin_choice": 2, "cell": {"a": 2.979, "b": 3.086, "c": 7.472}, "sites": [["Cu", "2a", 0.25, 0.25, 0.0793], ["Fe", "2a", 0.25, 0.25, 0.6632], ["O", "2a", 0.25, 0.25, 0.3619]]}}, "notes_on_the_results": {"notes": ["The states at the Fermi level are averaged over about 0.1 eV. Its bands overlap so little that this average may be what gives it most of them, so they and the Sommerfeld coefficient are only rough.", "The crystal's relaxation began in space group Pmmn with 6 atoms in the primitive cell, and ended within 0.03 Å of the higher symmetry of space group P4/nmm.", "Through its 5 O, Fe shares edges with 8 Fe, and corners with 4 Fe (Fe–O–Fe 159°). That count leaves out Cu.", "It has no gap, as the valence and conduction bands overlap, by at least 0.11 eV."]}, "run_times": {"relaxation_and_ground_state": ["The learned potential PET-OMat, first guess at the structure, which DFT may not use (6 atoms): 10 s on 4 vCPUs (Intel Xeon).", "r²SCAN single point, 14 runs: from 7 s (6 atoms, 128 k-points, spin-polarised) to 21 s (12 atoms, 243 k-points, spin-polarised, light settings) on 4 vCPUs (AMD EPYC), summing to 3.1 min.", "r²SCAN single point, 5 runs (12 atoms, spin-polarised, light settings): from 9 s (264 k-points) to 17 s (300 k-points) on 16 vCPUs (AMD EPYC), summing to 61 s.", "r²SCAN relaxation, 7 runs (spin-polarised): from 15 s (6 atoms, 560 k-points, 12 steps) to 32 s (6 atoms, 1,352 k-points, 10 steps) on 16 vCPUs (AMD EPYC), summing to 2.4 min.", "r²SCAN single point (24 atoms, 144 k-points, spin-polarised, light settings): 27 s on 16 vCPUs (AMD EPYC).", "r²SCAN single point (12 atoms, 288 k-points, spin-polarised, light settings): 23 s on 4 vCPUs (AMD EPYC).", "r²SCAN single point with band energies, 2 runs (6 atoms, 1,352 k-points, spin-polarised): 15 s (bands at 325 k-points) and 16 s (bands at 957 k-points) on 16 vCPUs (AMD EPYC).", "r²SCAN single point with band energies (6 atoms, 1,352 k-points, bands at 10 k-points, spin-polarised): 21 s on 4 vCPUs (AMD EPYC).", "Together these used 86 vCPU-minutes."]}}